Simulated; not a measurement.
{"formula": "Sr3Ag3In8", "space_group": "Immm", "property": "orbital make-up of the electronic states", "method": {"name": "r²SCAN, with Löwdin's projections of the states", "program": "our DFT code", "known_error": "In our tests on 61 crystals, our DFT code and VASP agreed within 0.05 eV on a centre and 1 point on a share nine times in ten, but another choice of orbitals often changes a share by 10 to 60% of itself, and typically moves a centre by 0.1 eV, or by 0.3 for an early metal's d and 0.7 for a metal's p."}, "notes": ["Our DFT code projects the states on free atoms' orbitals, made orthogonal by Löwdin's method, and our own script averages over energy, so counts and shares are approximate.", "A shell's centre is the mean energy of the middle 80% of its filled states, over all its element's atoms, and its marks are the means around their 10% and 90% points. Its count includes its share of the bonds, so a formally empty shell has one too.", "Energies are from the Fermi level, and states are counted down to −12 eV, or −17 for In 5s and In 5p. A shell may have gaps between its marks, so its centre is a mean and needn't be a level. Weight in a distant band can pull a mark far out, and the centre too.", "Densities of states are of both spins, and are converged to about 5%, except beside narrow peaks and in dips. Those at the Fermi level are averaged over about 0.1 eV, so beside a steep edge they take in its tail.", "The rest of the states lies in shells that aren't named, such as most elements' outer s, or in no orbital, as between the atoms. Most metals' empty p shells aren't projected on, so their neighbours' counts and shares take in part of that weight.", "The empty d shell of Sr is projected on for the shares, and not for the counts.", "The d shell of Sr is wide enough to take in part of the neighbours' states, so its weight at the Fermi level can be too high.", "These states are calculated without spin–orbit coupling, which would split In 5p."], "structure": {"cell": {"a": 4.799, "b": 10.915, "c": 13.82}, "sites": [["Sr", "2a", 0, 0, 0], ["Sr", "4i", 0, 0, 0.3038], ["Ag", "2d", 0.5, 0, 0.5], ["Ag", "4h", 0, 0.1846, 0.5], ["In", "8l", 0, 0.2883, 0.1297], ["In", "8l", 0, 0.3642, 0.3427]], "relaxed_in": "r²SCAN", "starting_structure": "a calculated one from the Alexandria database"}, "values": {"filled_shells": {"Ag 4d": {"electrons_per_atom": 9.8, "centre_eV": -4.98, "lower_mark_eV": -5.7, "upper_mark_eV": -4.2}, "In 5s": {"electrons_per_atom": 1.2, "centre_eV": -5.69, "lower_mark_eV": -8.2, "upper_mark_eV": -1.9}, "In 5p": {"electrons_per_atom": 2.4, "centre_eV": -2.56, "lower_mark_eV": -6.5, "upper_mark_eV": -0.5}}, "states_at_the_fermi_level_per_eV_per_atom": 0.28, "mean_states_per_eV_per_atom_in_ranges_from_the_fermi_level": {"−1.5 to 0 eV": 0.46, "−0.3 to 0 eV": 0.32, "0 to 0.3 eV": 0.26, "0 to 1.5 eV": 0.34}, "shares_at_the_fermi_level_percent": {"In 5p": 55, "Sr 4d": 25, "In 5s": 8, "Ag 4d": 3, "the rest": 9}, "states_at_the_fermi_level_per_eV_per_atom_of_its_element": {"Sr 4d": 0.33, "Ag 4d": 0.037, "In 5s": 0.039, "In 5p": 0.27}}, "ground_state": {"method": "r²SCAN", "program": "our DFT code", "energy_above_hull_meV_per_atom": 12, "magnetic_order": "none"}, "notes_on_the_results": {"notes": ["Within 1.5 eV of the Fermi level the density of states, per eV and atom and averaged over about 0.1 eV, is highest (0.57) at −0.90 eV. It stays above half of that from −2.83 to −0.03 eV, which reaches beyond those 1.5 eV. Within 1.5 eV of the Fermi level it is lowest (0.26) at +0.30 eV."]}, "run_times": {"this_property": ["Our DFT code, r²SCAN single point with density of states, 2 runs (14 atoms, 8×8×8 k-mesh, 15×15×15 k-mesh for the density of states): 2.2 to 3.1 min each on 16 vCPUs (AMD EPYC).", "Of these, the runs added for the analysis of the shells (methods run: r²SCAN) used 35 vCPU-minutes.", "Of these, the runs added for the analysis of the Fermi level (methods run: r²SCAN) used 50 vCPU-minutes.", "A calculation may also rest on runs that weren't added for it."]}}